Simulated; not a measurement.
{"formula": "Cr2As", "space_group": "P-62m", "property": "dilute substitutional solute", "of": {"solute": "Mg"}, "method": {"name": "r²SCAN supercell, relaxed in a fixed cell and corrected for its strain", "program": "dft", "known_error": "In pure non-magnetic metals, plain r²SCAN missed 22 measured heats of solution by 0.13 eV on average and up to 0.5, 32 changes of volume by 0.6 Å³ and up to 3.8, with transition metals' the worst, and 18 bindings with a vacancy by 0.07 eV and up to 0.2, and all three heats at saturation were 0.3 to 0.7 eV too high; no compound was checked; no magnet was checked in this functional."}, "notes": ["One atom of Mg took the place of one of Cr or As in a ferrimagnetic supercell of 54 atoms that repeats every 9.9 Å, and the atoms were relaxed in the fixed cell. Each of four unlike sites was calculated.", "An element's sites are numbered in the order in which the structure lists them.", "The remaining notes are on the crystal's structure and ground state.", "A real form can lie above another if it is made at high pressure or temperature. DFT can also misrank two forms, as r²SCAN puts rutile above anatase, and hcp Co above bcc.", "r²SCAN puts the magnetic metals Cr, Fe and Co too low in energy beside many of their compounds, so one that has been made can seem unstable, most of all where that element is among its competing phases.", "r²SCAN can give a metal moments that are too large, or that the real one lacks, and can choose the wrong order.", "r²SCAN's large moments on Cr made several metals' volumes over 5% too large in our tests."], "caution": "The crystal's structure or ground state is in some doubt; see the notes after the results.", "structure": {"cell": {"a": 6.504, "c": 3.744}, "sites": [["Cr", "3f", 0.4007, 0, 0], ["Cr", "3g", 0.7495, 0, 0.5], ["As", "1a", 0, 0, 0], ["As", "2d", "1/3", "2/3", 0.5]], "relaxed_in": "r²SCAN", "starting_structure": "a calculated one from the Materials Project"}, "values": {"replaces": "Cr", "site": ["Cr", "3f", 0.4007, 0, 0], "heat_of_solution_from_its_element_eV": -0.48, "chemical_potential_of_the_replaced_atom_for_that_heat_from_its_element_eV": 0.0, "heat_of_solution_at_saturation_eV": 0.31, "change_of_volume_Å3_per_solute_atom": 4.4}, "ground_state": {"method": "r²SCAN", "program": "dft", "energy_above_hull_meV_per_atom": 89, "magnetic_order": "ferrimagnetic"}, "notes_on_the_results": {"notes": ["Its heat of solution on Cr1 is −0.48 eV, counted from hcp Mg (space group P6_3/mmc), so dissolving it gives off heat. By these energies the host lies above a mixture of other phases, and so can't grow in equilibrium. The conditions that those would set stand in for its growth, with a chemical potential, counted from the element at 0 K, of 0.00 eV for Cr. The heat would be 0.05 eV on Cr2, 1.81 eV on As2 and 2.31 eV on As1. At saturation the heat on Cr1 is 0.31 eV, with chemical potentials, counted from the elements at 0 K, of −0.78 eV for Mg and 0.00 eV for Cr, in equilibrium with elemental Cr, solid CrAs from the Materials Project and solid Mg₃As₂ from the Materials Project. The higher the heat at saturation, the less dissolves. The host lies 89 meV per atom above its competing phases of other formulas, and is taken as level with them for the chemical potentials, which is a convention: setting them by the host and some of those phases could move a heat by many times that much.", "With the Mg on Cr1, relaxing moves the nearest atoms: 5 As by 0.05 Å outwards on average; 6 Cr by 0.03 Å outwards on average. The Mg ends 0.15 Å off the site, and as nearest neighbours has 5 As at 2.75 Å and 8 Cr at 2.88 to 3.30 Å. By the cell's stress and the host's bulk modulus, each atom of Mg would swell the crystal by 4.4 Å³, or 29% of a mean atom's volume. The Mg has next to no moment. It changes the crystal's net moment by −4.10 μB.", "On Cr2 the Mg would change the volume by +9.1 Å³, and has 4 As at 2.56 to 2.61 Å and 8 Cr at 2.87 to 2.99 Å. On As2 it would change the volume by +11.8 Å³, and has 9 Cr at 2.61 to 2.83 Å and 1 As at 3.05 Å. On As1 it would change the volume by +9.9 Å³, and has 9 Cr at 2.59 to 2.67 Å.", "No site between the atoms was calculated. Each cell was relaxed again after the Mg had been pushed 0.3 Å off its place, so that no symmetry could hold it. That gained no more than 0.02 eV. A lower form may still have been missed. Zero-point motion and the entropy of vibrations are left out.", "The remaining notes are on the crystal's structure and ground state.", "Another structure of this formula, a measured one (COD 9008330) in space group P4/nmm, lies 16 meV per atom below the crystal."]}, "run_times": {"this_property": ["Choice of a supercell: 3 s on 16 vCPUs (AMD EPYC).", "r²SCAN single point, 7 runs (spin-polarised): from 43 s (9 atoms, 1,050 k-points) to 9.8 min (54 atoms, 175 k-points) on 16 vCPUs, summing to 34 min.", "r²SCAN relaxation in a fixed cell, 12 runs (54 atoms, 3×3×3 k-mesh, spin-polarised): from 1.8 min (4 steps) to 6.2 min (6 steps) on 16 vCPUs, summing to 38 min.", "Together these used 19 vCPU-hours.", "Its runs, timed or not, include those on the perfect crystal, but not any shared ones behind its elements' energies and its competing phases."]}}